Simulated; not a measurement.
{"material": "amorphous SiO₂/largely crystalline HfO₂ with an oxide layer of Ac", "family": "dipole layers between amorphous silica and largely crystalline hafnia", "design": {"dopant": "Ac", "codopant": null, "share": 50}, "added_cations_1e14_per_cm2": {"Ac": 7.26}, "method": "Learned potentials made this structure. NEP89 quenched the two films, and PET-MAD relaxed them, and then, with every mass set to 25 u, melted the middle of the stack at 5000 K, held it at 3200 K for 4.5 ps, cooled it to 1400 K in 9 ps and then to 100 K, and relaxed it. r²SCAN at 500 eV (PAW, Γ point, dipole correction) then relaxed it for up to 12 steps, towards 0.12 eV/Å. Atoms tagged 0 stayed where the potentials put them, and those tagged 2 moved as one body. The undoped stacks' and crystalline oxides' values were calculated beforehand in the DFT code, with the same PAW files. A threshold shift is the vacuum step of a blank, which is the same stack with a layer of HfO₂, less this stack's.", "check_against_measurements": "This method missed its check: for six elements, differences between mean shifts were 0.32 V off, where 0.25 was allowed and predicting no change gives 0.44. That supports a large change's direction, and not its size. The other quantities are unchecked. No measured shift was compared for Ac.", "limits": "There is no silicon channel, gate metal or fixed charge, and the layer was put at the interface by hand. The potentials have no explicit long-range electrostatics. PET-MAD's energies favour large dipoles more than r²SCAN's do, so it probably exaggerates differences between layers. The slab's free faces can set its gap. The melt's height is fixed by an assumed volume for each oxide, which the added thickness mostly repeats.", "note": "This is one small glass. Its step scatters from glass to glass by 0.6 to 1.2 V, depending on the layer, so only the mean of many is a prediction. A state's shares are as the DFT code divides it among the atoms, and another division would give other shares.", "zero_of_the_shifts": "The blank only adds HfO₂ to HfO₂, which should shift nothing, yet its vacuum step lies 0.26 ± 0.05 V from that of the stack with no layer, for an unknown cause. So the zero of these shifts is unsure by about that much, and those from the blank were mostly more negative than the measured ones.", "threshold_shift_of_all_cells_V": {"mean": -0.705, "standard_error": 0.076, "cells": 128, "mean_from_the_stack_with_no_layer": -0.44}, "r2SCAN": {"vacuum_step_hafnia_less_silica_eV": -0.48, "slab_gap_eV": 3.998, "highest_filled_state_shares": {"O": 0.85, "Si": 0.01, "Hf": 0.01, "Ac": 0.14}, "lowest_empty_state_shares": {"O": 0.56, "Si": 0.04, "Hf": 0.28, "Ac": 0.12}, "threshold_shift_V": -0.527, "largest_force_left_eV_per_angstrom": 0.066, "dopants": {"Ac": {"effective_coordination_number": 5.65, "oxygen_bond_angstrom": 2.532, "share_of_its_oxygens_on_Si": 0.42, "share_of_its_oxygens_on_Hf": 0.58}}, "Si_O_Si_bridges": 40, "oxygens_on_one_Si": 16, "O_O_bonds": 0}, "structure_from_the_learned_potentials": {"cell_angstrom": [10.5, 10.5, 30.0], "elements": "O Si O Si O O O O O O Si O Si O O O O Si O Si O O O Si O O Si O O O O Si Si Si O O Si O Si O O O O O O O Si Si Si O Si O Si Si O Si O O O O Si O Si Si O O O O O O Si O O Hf O O Hf Hf Hf Hf O Hf O O Hf O Hf Hf Hf Hf O Hf O O O Hf O O Hf Hf O O O O O O O O O O O Hf Hf O O O O O Hf O Hf Hf O Hf Hf O O O Hf O O O O O O O Hf O O O O O O O Ac Ac Ac O Ac O Ac O O O O Ac O O O O O O Ac Ac", "tags": "01110011101001001010010001100110000011100011000111010000011110111111101121121222211212222111122112211222212212121121222121121112222112111112121111111111111111111111", "positions_angstrom": [[3.092, 1.121, 7.654], [3.243, 9.891, 10.773], [8.229, 3.305, 12.869], [6.425, 10.464, 10.589], [2.183, 6.984, 5.863], [3.866, 6.94, 7.903], [1.532, 2.15, 9.721], [10.492, 6.359, 10.641], [6.92, 0.088, 12.148], [9.058, 6.115, 8.572], [8.174, 4.898, 13.085], [5.565, 9.463, 7.496], [1.804, 0.98, 8.619], [0.427, 4.373, 8.98], [3.583, 2.873, 5.84], [0.832, 9.074, 6.501], [0.964, 1.483, 17.069], [8.568, 6.41, 7.062], [2.229, 10.19, 9.535], [7.041, 9.083, 8.057], [3.903, 4.361, 8.137], [4.842, 0.047, 14.428], [1.005, 6.893, 8.174], [4.42, 4.039, 6.623], [9.868, 6.897, 6.172], [5.356, 5.655, 9.923], [1.226, 0.284, 16.054], [9.535, 0.22, 5.493], [8.294, 2.97, 8.123], [0.636, 3.926, 11.553], [7.036, 1.326, 9.91], [8.001, 0.454, 6.026], [0.483, 0.132, 6.228], [3.167, 1.306, 6.049], [6.786, 10.088, 5.288], [8.024, 4.979, 6.439], [3.094, 6.776, 11.739], [7.247, 3.921, 10.212], [0.403, 5.503, 11.935], [7.524, 7.674, 7.304], [7.779, 2.079, 5.847], [0.487, 0.898, 7.675], [7.021, 9.203, 9.695], [1.688, 6.259, 12.547], [7.997, 10.326, 7.555], [5.934, 3.531, 6.829], [3.774, 6.914, 6.259], [7.956, 2.624, 9.647], [0.389, 3.209, 10.092], [5.386, 3.777, 12.056], [7.532, 3.424, 6.771], [7.515, 5.131, 14.573], [3.947, 5.738, 9.01], [5.308, 9.598, 5.899], [4.627, 8.132, 5.547], [0.841, 7.464, 6.65], [4.285, 0.281, 5.481], [4.799, 10.333, 10.501], [7.196, 5.687, 12.035], [3.112, 8.33, 11.21], [4.097, 3.112, 17.582], [4.343, 5.45, 5.795], [0.056, 5.957, 9.082], [6.166, 4.787, 11.063], [9.47, 2.382, 10.309], [4.215, 6.545, 12.847], [2.866, 2.799, 18.694], [2.921, 5.934, 10.287], [3.751, 4.504, 16.907], [1.712, 0.873, 5.416], [7.951, 5.681, 16.11], [0.012, 9.73, 16.223], [3.744, 3.144, 22.705], [6.525, 1.411, 19.551], [2.559, 10.147, 19.105], [8.945, 8.391, 24.66], [4.789, 10.396, 16.64], [10.241, 3.14, 24.288], [2.33, 8.392, 23.187], [4.993, 3.14, 24.29], [6.465, 10.14, 22.898], [6.792, 4.725, 19.148], [6.813, 10.266, 16.427], [8.994, 6.639, 22.702], [9.188, 10.143, 20.636], [8.944, 1.393, 24.66], [10.241, 6.639, 24.288], [10.243, 10.139, 24.289], [7.578, 1.39, 23.184], [2.907, 10.137, 13.935], [7.898, 8.469, 20.918], [3.753, 6.657, 20.57], [10.366, 1.403, 20.865], [8.993, 10.139, 22.702], [3.696, 8.393, 24.663], [9.256, 6.742, 20.546], [5.098, 5.23, 20.075], [3.695, 4.897, 24.664], [2.329, 4.893, 23.188], [3.826, 3.159, 20.603], [6.802, 5.069, 17.085], [0.886, 4.89, 24.71], [3.695, 1.393, 24.662], [8.945, 4.892, 24.661], [1.216, 6.642, 22.899], [4.977, 8.299, 20.177], [8.995, 3.14, 22.701], [6.138, 8.389, 24.708], [7.808, 1.363, 21.093], [6.467, 3.14, 22.899], [10.446, 2.891, 18.845], [4.993, 10.139, 24.289], [1.225, 1.364, 19.302], [7.844, 2.918, 18.96], [6.137, 1.39, 24.711], [2.598, 8.458, 21.09], [1.216, 3.14, 22.901], [1.216, 10.142, 22.9], [7.58, 4.89, 23.184], [5.054, 1.391, 20.881], [2.328, 1.391, 23.188], [1.252, 8.496, 19.458], [0.028, 10.179, 19.009], [7.578, 8.391, 23.185], [3.984, 10.055, 20.516], [2.709, 4.808, 21.025], [5.201, 0.024, 18.682], [3.744, 10.141, 22.704], [4.992, 6.639, 24.288], [6.465, 6.64, 22.897], [3.745, 6.643, 22.704], [10.271, 4.978, 20.467], [7.852, 6.41, 19.1], [0.887, 8.39, 24.712], [2.754, 10.24, 16.133], [2.53, 1.575, 20.963], [9.316, 3.199, 20.576], [4.595, 1.993, 16.52], [2.338, 8.351, 14.191], [0.887, 1.389, 24.712], [1.674, 6.353, 16.095], [6.137, 4.889, 24.71], [7.741, 4.654, 20.993], [7.915, 0.001, 18.942], [0.961, 5.097, 18.048], [7.003, 9.028, 14.284], [9.576, 0.93, 12.896], [2.752, 0.255, 12.06], [8.918, 1.193, 17.009], [9.696, 5.594, 13.054], [3.801, 6.481, 15.35], [5.287, 3.062, 18.808], [10.371, 7.18, 18.769], [4.916, 8.37, 16.469], [8.147, 1.281, 14.65], [6.099, 2.366, 13.753], [1.201, 0.734, 14.442], [9.478, 5.275, 16.403], [9.188, 9.242, 13.588], [7.868, 7.331, 15.955], [2.546, 6.899, 19.013], [10.44, 8.446, 20.969], [6.743, 8.362, 18.401], [0.031, 7.558, 15.022]]}, "structure_after_r2SCAN": {"cell_angstrom": [10.5, 10.5, 30.0], "elements": "O Si O Si O O O O O O Si O Si O O O O Si O Si O O O Si O O Si O O O O Si Si Si O O Si O Si O O O O O O O Si Si Si O Si O Si Si O Si O O O O Si O Si Si O O O O O O Si O O Hf O O Hf Hf Hf Hf O Hf O O Hf O Hf Hf Hf Hf O Hf O O O Hf O O Hf Hf O O O O O O O O O O O Hf Hf O O O O O Hf O Hf Hf O Hf Hf O O O Hf O O O O O O O Hf O O O O O O O Ac Ac Ac O Ac O Ac O O O O Ac O O O O O O Ac Ac", "tags": "01110011101001001010010001100110000011100011000111010000011110111111101121121222211212222111122112211222212212121121222121121112222112111112121111111111111111111111", "positions_angstrom": [[3.092, 1.121, 7.654], [3.179, 9.842, 10.662], [8.181, 3.298, 12.715], [6.326, 10.492, 10.497], [2.183, 6.984, 5.863], [3.866, 6.94, 7.903], [1.52, 2.144, 9.712], [10.497, 6.343, 10.632], [6.749, 0.174, 12.044], [9.058, 6.115, 8.572], [8.126, 4.873, 12.991], [5.565, 9.463, 7.496], [1.804, 0.98, 8.619], [0.417, 4.364, 8.95], [3.583, 2.873, 5.84], [0.832, 9.074, 6.501], [0.785, 1.652, 16.871], [8.568, 6.41, 7.062], [2.142, 10.124, 9.437], [7.041, 9.083, 8.057], [3.903, 4.361, 8.137], [4.661, 0.178, 14.292], [1.005, 6.893, 8.174], [4.42, 4.039, 6.623], [9.868, 6.897, 6.172], [5.368, 5.737, 9.859], [1.043, 0.443, 15.866], [9.535, 0.22, 5.493], [8.294, 2.97, 8.123], [0.615, 3.904, 11.525], [6.96, 1.334, 9.789], [8.001, 0.454, 6.026], [0.483, 0.132, 6.228], [3.167, 1.306, 6.049], [6.786, 10.088, 5.288], [8.024, 4.979, 6.439], [3.062, 6.766, 11.68], [7.17, 3.934, 10.115], [0.388, 5.475, 11.931], [7.524, 7.674, 7.304], [7.779, 2.079, 5.847], [0.487, 0.898, 7.675], [6.996, 9.208, 9.678], [1.694, 6.207, 12.522], [7.997, 10.326, 7.555], [5.934, 3.531, 6.829], [3.774, 6.914, 6.259], [7.905, 2.629, 9.629], [0.366, 3.202, 10.067], [5.296, 3.848, 11.948], [7.532, 3.424, 6.771], [7.401, 5.055, 14.452], [3.947, 5.738, 9.01], [5.308, 9.598, 5.899], [4.627, 8.132, 5.547], [0.841, 7.464, 6.65], [4.285, 0.281, 5.481], [4.715, 10.297, 10.322], [7.212, 5.706, 11.918], [3.029, 8.286, 11.067], [3.86, 3.255, 17.4], [4.343, 5.45, 5.795], [0.057, 5.948, 9.081], [6.136, 4.831, 10.999], [9.435, 2.386, 10.26], [4.234, 6.613, 12.734], [2.632, 2.934, 18.507], [2.899, 5.873, 10.256], [3.5, 4.653, 16.757], [1.712, 0.873, 5.416], [7.771, 5.771, 15.937], [-0.185, 9.906, 16.01], [3.514, 3.326, 22.49], [6.29, 1.582, 19.362], [2.329, 10.324, 18.902], [8.714, 8.573, 24.445], [4.576, 10.541, 16.482], [10.011, 3.321, 24.073], [2.1, 8.574, 22.972], [4.763, 3.322, 24.074], [6.235, 10.322, 22.682], [6.558, 4.894, 18.944], [6.589, 10.456, 16.338], [8.764, 6.821, 22.487], [8.967, 10.314, 20.429], [8.714, 1.575, 24.444], [10.011, 6.821, 24.072], [10.012, 10.321, 24.074], [7.348, 1.572, 22.969], [2.747, 10.257, 13.795], [7.682, 8.639, 20.735], [3.527, 6.846, 20.352], [10.143, 1.562, 20.681], [8.763, 10.321, 22.487], [3.465, 8.575, 24.448], [9.049, 6.916, 20.321], [4.851, 5.416, 19.836], [3.465, 5.078, 24.449], [2.099, 5.075, 22.973], [3.595, 3.335, 20.395], [6.549, 5.282, 16.901], [0.656, 5.072, 24.495], [3.465, 1.575, 24.447], [8.715, 5.074, 24.445], [0.986, 6.824, 22.684], [4.748, 8.485, 20.01], [8.765, 3.322, 22.486], [5.908, 8.571, 24.493], [7.582, 1.56, 20.897], [6.236, 3.321, 22.684], [10.209, 3.038, 18.653], [4.762, 10.321, 24.074], [0.998, 1.531, 19.103], [7.597, 3.084, 18.744], [5.907, 1.572, 24.495], [2.358, 8.641, 20.883], [0.986, 3.322, 22.685], [0.986, 10.324, 22.685], [7.349, 5.072, 22.969], [4.831, 1.587, 20.707], [2.098, 1.573, 22.973], [1.02, 8.668, 19.237], [-0.212, 10.36, 18.79], [7.348, 8.572, 22.97], [3.749, 10.241, 20.305], [2.481, 4.987, 20.818], [4.955, 0.203, 18.528], [3.514, 10.323, 22.489], [4.762, 6.821, 24.073], [6.235, 6.822, 22.682], [3.515, 6.825, 22.489], [10.017, 5.136, 20.286], [7.625, 6.567, 18.927], [0.657, 8.572, 24.497], [2.547, 10.35, 15.98], [2.302, 1.749, 20.77], [9.07, 3.353, 20.355], [4.348, 2.146, 16.333], [2.212, 8.466, 13.985], [0.657, 1.571, 24.497], [1.479, 6.486, 15.933], [5.907, 5.071, 24.495], [7.478, 4.791, 20.794], [7.677, 0.164, 18.8], [0.801, 5.226, 17.863], [6.854, 9.19, 14.158], [9.472, 0.954, 12.746], [2.674, 0.258, 11.889], [8.736, 1.32, 16.859], [9.658, 5.563, 13.016], [3.635, 6.633, 15.231], [5.045, 3.226, 18.614], [10.147, 7.346, 18.584], [4.73, 8.526, 16.374], [7.97, 1.247, 14.495], [5.974, 2.394, 13.674], [1.068, 0.897, 14.254], [9.27, 5.353, 16.309], [9.058, 9.247, 13.348], [7.714, 7.398, 15.679], [2.334, 7.1, 18.805], [10.227, 8.632, 20.768], [6.512, 8.528, 18.22], [-0.153, 7.671, 14.835]]}, "run_times": ["melt and quench of 2 cells with the learned potential PET-MAD, 64 runs (164 atoms): 2,915 to 5,634 s each on 4 vCPUs (AMD EPYC, Intel Xeon).", "r²SCAN relaxation, 128 runs (164 atoms): 361 to 2,056 s each on 16 vCPUs (AMD EPYC, Intel Xeon).", "HSE06 single point, 4 runs (164 atoms): 862 to 1,192 s each on 16 vCPUs (AMD EPYC)."]}